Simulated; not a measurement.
{"series": "exchange with a surface group, as the crystal changes (reaction: H₂O(g) + Cl* → OH* + HCl(g); face: (11-20); cover of the other sites: none; other atom's group: H)", "what_changes": "the crystal", "about": "These values are gathered from the members' own records, and the series may have further members that aren't given here. A pair of members is compared in the methods that have both. The methods disagree on it if two put it in opposite orders, each by more than any stated margin, and it's otherwise too close to tell if one is within that margin. Signs are counted likewise. A percentage is null where the mean size is within the margin. Agreement between methods doesn't show that they're right.", "quantities": [{"quantity": "the adsorption energy, in eV", "methods_and_checks": ["Plane-wave PAW DFT on slabs in VASP 6.6.1, with no zero-point terms. A learned potential proposed the structures, r²SCAN+rVV10 converged them, and any other method is a single point on those. This sort of step hasn't been checked against measurements. Where 17 of our saddles' energies from the gas were set against experiments, mostly for small molecules on silicon and metals, r²SCAN+rVV10 was off by 0.38 eV on average (70% of their mean size), and too low in 16. On the same structures the error was 0.30 eV (55%) in rev-vdW-DF2, 0.28 eV (51%) in RPBE. These checks, and any counts of repeated searches, are from calculations in our DFT code, another code. On our DFT code's structures for 81 cases, VASP's barriers and energies differed from that code's by a mean 0.016 eV in r²SCAN+rVV10 (1.4% of their mean size), by 0.009 eV or less in HSE06-D3(BJ) and RPBE (under 1%), and by 0.031 eV in rev-vdW-DF2 (3%). In the 38 quickest of 64 cases that were repeated whole, r²SCAN+rVV10's values differed by a median 0.013 eV (1%). But three of those searches ended with another path or site, and had values up to fourfold, or 1.5 eV, apart. RPBE has no dispersion term, so can put a state that dispersion binds, as it does a large adsorbed molecule, far too high. The methods' agreement is therefore also counted without it."], "members": [{"member": "AlN, at a surface Al atom", "note": "Its own record lists a doubt. In its lowest product the fragment is on a neighbouring Al atom, and the group's own site is bare, so the reaction energy includes any difference between those sites.", "r²SCAN+rVV10": -2.14, "HSE06-D3(BJ)": -2.04, "rev-vdW-DF2": -1.97, "RPBE": -1.41}, {"member": "GaN, at a surface Ga atom", "note": "Its own record lists a doubt.", "r²SCAN+rVV10": -1.75, "HSE06-D3(BJ)": -1.63, "rev-vdW-DF2": -1.56, "RPBE": -0.99}], "agreement": {"margin": 0.03, "all methods but RPBE": {"on_each_member's_sign": {"agree": 2, "disagree": 0}, "on_each_pair's_order": {"agree": 1, "disagree": 0}}, "all methods": {"on_each_member's_sign": {"agree": 2, "disagree": 0}, "on_each_pair's_order": {"agree": 1, "disagree": 0}}, "HSE06-D3(BJ) against r²SCAN+rVV10": {"on_each_member's_sign": {"agree": 2, "disagree": 0}, "on_each_pair's_order": {"agree": 1, "disagree": 0}, "mean_difference": 0.11, "mean_absolute_difference_as_percent_of_the_mean_size": 5.7, "mean_absolute_difference_in_changes_between_members_as_percent_of_their_mean_size": 5.1}, "rev-vdW-DF2 against r²SCAN+rVV10": {"on_each_member's_sign": {"agree": 2, "disagree": 0}, "on_each_pair's_order": {"agree": 1, "disagree": 0}, "mean_difference": 0.18, "mean_absolute_difference_as_percent_of_the_mean_size": 9.3, "mean_absolute_difference_in_changes_between_members_as_percent_of_their_mean_size": 5.1}, "RPBE against r²SCAN+rVV10": {"on_each_member's_sign": {"agree": 2, "disagree": 0}, "on_each_pair's_order": {"agree": 1, "disagree": 0}, "mean_difference": 0.745, "mean_absolute_difference_as_percent_of_the_mean_size": 38.3, "mean_absolute_difference_in_changes_between_members_as_percent_of_their_mean_size": 7.7}}}, {"quantity": "the reaction energy, in eV", "methods_and_checks": ["Plane-wave PAW DFT on slabs in VASP 6.6.1, with no zero-point terms. A learned potential proposed the structures, r²SCAN+rVV10 converged them, and any other method is a single point on those. This sort of step hasn't been checked against measurements. Where 17 of our saddles' energies from the gas were set against experiments, mostly for small molecules on silicon and metals, r²SCAN+rVV10 was off by 0.38 eV on average (70% of their mean size), and too low in 16. On the same structures the error was 0.30 eV (55%) in rev-vdW-DF2, 0.28 eV (51%) in RPBE. These checks, and any counts of repeated searches, are from calculations in our DFT code, another code. On our DFT code's structures for 81 cases, VASP's barriers and energies differed from that code's by a mean 0.016 eV in r²SCAN+rVV10 (1.4% of their mean size), by 0.009 eV or less in HSE06-D3(BJ) and RPBE (under 1%), and by 0.031 eV in rev-vdW-DF2 (3%). In the 38 quickest of 64 cases that were repeated whole, r²SCAN+rVV10's values differed by a median 0.013 eV (1%). But three of those searches ended with another path or site, and had values up to fourfold, or 1.5 eV, apart. RPBE has no dispersion term, so can put a state that dispersion binds, as it does a large adsorbed molecule, far too high. The methods' agreement is therefore also counted without it."], "members": [{"member": "AlN, at a surface Al atom", "note": "Its own record lists a doubt. In its lowest product the fragment is on a neighbouring Al atom, and the group's own site is bare, so the reaction energy includes any difference between those sites.", "r²SCAN+rVV10": 0.32, "HSE06-D3(BJ)": 0.46, "rev-vdW-DF2": 0.26, "RPBE": 0.32}, {"member": "GaN, at a surface Ga atom", "note": "Its own record lists a doubt.", "r²SCAN+rVV10": 0.59, "HSE06-D3(BJ)": 0.73, "rev-vdW-DF2": 0.53, "RPBE": 0.58}], "agreement": {"margin": 0.03, "all methods but RPBE": {"on_each_member's_sign": {"agree": 2, "disagree": 0}, "on_each_pair's_order": {"agree": 1, "disagree": 0}}, "all methods": {"on_each_member's_sign": {"agree": 2, "disagree": 0}, "on_each_pair's_order": {"agree": 1, "disagree": 0}}, "HSE06-D3(BJ) against r²SCAN+rVV10": {"on_each_member's_sign": {"agree": 2, "disagree": 0}, "on_each_pair's_order": {"agree": 1, "disagree": 0}, "mean_difference": 0.14, "mean_absolute_difference_as_percent_of_the_mean_size": 30.8, "mean_absolute_difference_in_changes_between_members_as_percent_of_their_mean_size": 0.0}, "rev-vdW-DF2 against r²SCAN+rVV10": {"on_each_member's_sign": {"agree": 2, "disagree": 0}, "on_each_pair's_order": {"agree": 1, "disagree": 0}, "mean_difference": -0.06, "mean_absolute_difference_as_percent_of_the_mean_size": 13.2, "mean_absolute_difference_in_changes_between_members_as_percent_of_their_mean_size": 0.0}, "RPBE against r²SCAN+rVV10": {"on_each_member's_sign": {"agree": 2, "disagree": 0}, "on_each_pair's_order": {"agree": 1, "disagree": 0}, "mean_difference": -0.005, "mean_absolute_difference_as_percent_of_the_mean_size": 1.1, "mean_absolute_difference_in_changes_between_members_as_percent_of_their_mean_size": 3.7}}}]}